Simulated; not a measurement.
{"step": "Ir(CH2CHCHCH2)(Cp)* + O* → Ir(CH2CHCCH2)(Cp)* + OH*", "abbreviations": {"Cp": "cyclopentadienyl, C5H5"}, "face": "Ir(111)", "about": "Part of a network of reactions for the thermal atomic layer deposition of Ir on itself. The slab was cut from the crystal at rev-vdW-DF2's lattice (a = 3.859 Å), and is 11.1 Å thick, with its lowest 67% of atoms held. In rev-vdW-DF2's tests of this slab with Cl, CO and an adatom, a finer k-mesh than the energies' moved an energy of adsorption by up to 0.02 eV (1.0%), a wider cell (where the site was the same) by 0.05 eV (2.3%), and more held layers by 0.06 eV (2.9%), where the percentages are of those energies' mean size.", "method": "Plane-wave PAW DFT in our DFT code. rev-vdW-DF2 made the structures and vibrations, from starts that learned potentials proposed, and r²SCAN+rVV10, optB88-vdW and RPBE are single points on those structures. optB88-vdW is close kin to rev-vdW-DF2, so their agreement shows little, and RPBE has no dispersion, so it binds large fragments too weakly. A star marks what is adsorbed. Each fragment is alone in its cell on a clean face, where a film that grows is crowded and rough. Energies are electronic, with no zero-point energy unless they say so. The slab is Ir150, with its lowest 100 atoms held, in a cell of 1.61 nm² by 32.5 Å, with a dipole correction. Its k-mesh is 2×2 shifted for structures and 3×3 shifted for energies, which are extrapolated from a Gaussian smearing of 0.2 eV. Each energy had a search for lower electronic states. rev-vdW-DF2's also tested for a magnet, and the other methods have spin only where it found one. Wavenumbers are with the slab held still, so by the reduced mass the stretch of a bond to one of its atoms is too low, by up to about half where that atom is much the lighter. Reactants and products are each at their lowest found, and apart, from runs that aren't among those timed here. For a metal complex that any cycle doses, a whole silane, H2, O2, O3 and N2O, that is only among the forms in which it lands from the gas. Atoms count as bonded within 1.22 times the sum of their covalent radii plus 0.1 Å, and hollows of different stacking aren't told apart.", "search": "The learned potential PET-MAD began 18 scans and 40 guesses with the bonds half made, and refined the lowest, which it also tried at 24 other places. Another learned potential climbed from 32 copies of the lowest tops. DFT tried 3 of the lowest paths, and a lower one may exist. Moves between sites and conformers are taken to be faster than the step. One calculator jumped between all these structures, which is the likely cause of any warning on its trajectory's energy.", "known_errors": ["Against 15 barriers of small molecules on Ru, Rh, Ir and NiAl, derived from measurements (three are those of functionals that match molecular beams, one of them RPBE), the mean absolute error was 0.41 eV (46% of the mean size) in rev-vdW-DF2, 0.50 (55%) in r²SCAN+rVV10, 0.35 (39%) in optB88-vdW and 0.16 (18%) in RPBE. On average rev-vdW-DF2 put the 7 from the gas 0.56 eV (77%) too low, the 5 splittings on the surface 0.29 eV (31%) too low and the 3 recombinations 0.28 eV (22%) too high. In rev-vdW-DF2, 29 differences between them of over 0.2 eV (0.87 on average) were 58% off, and 86% had the right sign. So rev-vdW-DF2 missed our pass mark (0.2 eV and 25%, with differences under 50% off and 85% right in sign). RPBE met it. Trends between faces are barely tested. No measured case had a halogen, a precursor or a large ligand, or was on Mo or a silicide.", "In all 26 whole reactions that were checked against tabulated enthalpies (of metal halides, carbonyls and RuO₄), all four methods put the way from the gaseous precursor to the film too far uphill, by a mean 1.6 to 1.9 eV a molecule (47% to 57% of the mean size). Their spread doesn't show this error, and how it's shared among the steps is unknown.", "A random 162 steps were searched again on PET-MAD alone, about three times as hard and from another seed. In rev-vdW-DF2 its top was over 0.1 eV lower (about 14% of a typical barrier) in 24, and that much higher in 11. Only 10 of the lower ones were converged saddles that lead to the products, and those were at most 0.5 eV lower.", "As a test of the program alone, VASP made r²SCAN+rVV10 single points on the same structures for 1099 steps of smaller fragments without spin. Its barriers differed from our DFT code's by a mean 0.004 eV (0.6% of their mean size), and by at most 0.03."], "outcome": "In DFT a rough band between a minimum of the reactants and one of the products showed no saddle above both, so the top is the highest minimum on it.", "top_above_the_reactants_eV": {"rev-vdW-DF2": 0.49, "r²SCAN+rVV10": 0.53, "optB88-vdW": 0.51, "RPBE": 0.6, "range": "0.11 eV, 21% of their mean size (0.04 eV without RPBE)"}, "reaction_energy_eV": {"rev-vdW-DF2": -2.93, "r²SCAN+rVV10": -3.17, "optB88-vdW": -2.77, "RPBE": -2.01, "range": "1.16 eV, 43% of their mean size (0.40 eV without RPBE)", "signs": "agree"}, "rates": {"about": "By transition-state theory, at kT/h over the highest in free energy of the top and the two sides, with no tunnelling, diffusion or count of equivalent paths. Where two fragments meet, a constant is per site, and is to be multiplied by both coverages. The adsorbate's atoms vibrate harmonically on a rigid slab, with imaginary modes and those under 50 cm⁻¹ raised to that, which understates the entropy of what is loosely bound.", "°C": [200, 300, 400], "forward": {"rev-vdW-DF2_zero_point_change_to_the_top_eV": -0.05, "rev-vdW-DF2_prefactor_over_the_top_at_300_°C_per_s": "3.8e+13", "log10_rate_constant_per_s": {"rev-vdW-DF2": [8.9, 9.8, 10.5], "r²SCAN+rVV10": [8.4, 9.4, 10.1], "optB88-vdW": [8.6, 9.6, 10.3], "RPBE": [7.7, 8.8, 9.6], "range": [1.2, 1.0, 0.9], "range_without_RPBE": [0.5, 0.4, 0.4]}}, "backward": {"rev-vdW-DF2_zero_point_change_to_the_top_eV": -0.06, "rev-vdW-DF2_prefactor_over_the_top_at_300_°C_per_s": "4.9e+13", "log10_rate_constant_per_s": {"rev-vdW-DF2": [-22.1, -15.8, -11.4], "r²SCAN+rVV10": [-25.1, -18.3, -13.5], "optB88-vdW": [-20.7, -14.7, -10.4], "RPBE": [-13.5, -8.7, -5.3], "range": [11.6, 9.6, 8.2], "range_without_RPBE": [4.4, 3.6, 3.1]}}}, "in_rev-vdW-DF2": {"apart": {"Ir(CH2CHCHCH2)(Cp)*": "C to 1 Ir", "O*": "O to 3 Ir", "Ir(CH2CHCCH2)(Cp)*": "Ir to 3 Ir; C to 1 Ir (×4)", "OH*": "O to 2 Ir"}, "along_the_path": {"before": {"eV_against_the_top_on_the_structures_mesh": 0.0, "parting_C5–H6_Å": 1.23, "forming_H6–O22_Å": 2.49, "bonded": "C to 1 Ir (×2); O to 3 Ir"}, "top": {"eV_against_the_top_on_the_structures_mesh": 0.0, "parting_C5–H6_Å": 1.23, "forming_H6–O22_Å": 2.49, "bonded": "C to 1 Ir (×2); O to 3 Ir"}, "after": {"eV_against_the_top_on_the_structures_mesh": -2.33, "parting_C5–H6_Å": 3.94, "forming_H6–O22_Å": 0.99, "bonded": "Ir to 2 Ir; C to 1 Ir (×2); O to 2 Ir"}}, "at_the_top": {"bonds_to_the_slab_Å": {"C5–Ir(s)": [2.13], "C9–Ir(s)": [2.16], "O22–Ir(s)": [2.06, 2.06, 2.06]}, "own_bonds_Å": {"Ir1–C2": 2.13, "Ir1–C5": 2.11, "C2–C5": 1.48, "Ir1–H6": 1.86, "C5–H6": 1.23, "Ir1–C7": 2.19, "C5–C7": 1.48, "C7–C9": 1.48, "Ir1–C12": 2.25, "Ir1–C14": 2.17, "C12–C14": 1.44, "Ir1–C16": 2.17, "C14–C16": 1.44, "Ir1–C18": 2.23, "C16–C18": 1.44, "Ir1–C20": 2.24, "C12–C20": 1.43, "C18–C20": 1.44}, "bader_charge_e": -0.71, "bader_charges_e": {"Ir1": 0.53, "C2": -0.14, "C5": -0.19, "C7": -0.11, "C9": -0.1, "C12": -0.09, "C14": -0.09, "C16": -0.09, "C18": -0.09, "C20": -0.07, "O22": -0.8}, "work_function_eV": {"clean": 5.75, "with_it": 4.64}, "d_band_centre_of_the_bonded_atoms_when_clean_eV": -2.13, "largest_move_of_a_slab_atom_Å": 0.09, "wavenumbers_cm-1": "17 32 35 51 74 89 109 182 216 292 300 331 333 335 347 392 413 452 479 521 554 567 653 705 771 789 794 806 807 829 841 850 877 878 891 930 972 983 987 1016 1037 1040 1080 1096 1101 1140 1166 1239 1312 1324 1330 1390 1399 1400 1412 2055 2953 2978 2987 3019 3065 3136 3144 3154 3159 3166", "structure_Å": "Ir1 0.00 0.00 4.17; C2 0.57 -1.68 2.99; H3 -0.22 -2.42 2.82; H4 1.55 -2.11 3.20; C5 0.53 -0.45 2.18; H6 -0.57 0.05 2.40; C7 1.53 0.51 2.69; H8 2.52 0.09 2.92; C9 1.52 1.93 2.24; H10 2.36 2.50 2.64; H11 0.58 2.44 2.48; C12 -0.62 1.71 5.50; H13 -0.54 2.75 5.22; C14 0.41 0.91 6.10; H15 1.40 1.24 6.38; C16 -0.11 -0.43 6.29; H17 0.42 -1.26 6.75; C18 -1.46 -0.45 5.79; H19 -2.13 -1.30 5.78; C20 -1.74 0.86 5.27; H21 -2.66 1.15 4.76; O22 -2.52 1.20 1.36; Ir(s) 0.23 -0.41 0.07; Ir(s) 1.59 2.01 0.09; Ir(s) -2.53 -0.41 0.06; Ir(s) -3.92 2.01 0.07; Ir(s) -1.15 2.02 0.04"}}, "notes": ["Ir(CH2CHCHCH2)(Cp)* is taken as it lands from the gas, with no full bond from its Ir to the slab. A form with one may be much lower, and may be the one in which it lands on another face.", "Whatever has over nine atoms other than H is in a wider cell than the rest. Each energy is taken against its own cell's clean slab."], "run_times": ["a search for a fragment's poses with the learned potential PET-MAD (171 atoms): 1,483 s on 16 vCPUs (Intel Xeon).", "a search for a step's saddles with the learned potential PET-MAD (172 atoms): 3,963 s on 16 vCPUs (AMD EPYC).", "rev-vdW-DF2 search for a saddle and its ends in our DFT code, with the learned potential PET-MAD choosing the steps, 2 runs (172 atoms): 4,749 to 20,581 s each on 16 vCPUs (AMD EPYC).", "rev-vdW-DF2 relaxation of a slab in our DFT code (150 atoms): 177 s on 16 vCPUs (AMD EPYC).", "a run of our DFT code that needed more memory, 2 runs (150 to 172 atoms): 257 to 323 s each on 16 vCPUs (AMD EPYC).", "rev-vdW-DF2 single point on a slab in our DFT code, with a search for lower electronic states, 2 runs (150 to 172 atoms): 979 to 3,008 s each on 32 vCPUs (AMD EPYC, Intel Xeon).", "r²SCAN+rVV10 single point on a slab in our DFT code, with a search for lower electronic states, 2 runs (150 to 172 atoms): 796 to 987 s each on 16 vCPUs (AMD EPYC).", "optB88-vdW single point on a slab in our DFT code, with a search for lower electronic states, 2 runs (150 to 172 atoms): 234 to 533 s each on 16 vCPUs (AMD EPYC, Intel Xeon).", "RPBE single point on a slab in our DFT code, with a search for lower electronic states, 2 runs (150 to 172 atoms): 158 to 248 s each on 16 vCPUs (AMD EPYC).", "rev-vdW-DF2 single point on a slab in our DFT code, with a search for lower electronic states (150 atoms): 92 s on 16 vCPUs (AMD EPYC).", "searches for saddles and their ends with a learned potential, and not DFT (172 atoms): 28 s on one shared H100.", "rev-vdW-DF2 force constants of an adsorbate by finite differences in our DFT code, 4 runs (172 atoms): 1,860 to 6,148 s each on 16 vCPUs (AMD EPYC, Intel Xeon)."]}